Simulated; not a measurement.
{"formula": "CoGa2Br6Cl2", "space_group": "C2/m", "property": "magnetic ordering temperature, exchange couplings and magnons", "method": {"name": "r²SCAN+U+rVV10 (U = 2.3 eV on Co) fit to collinear orders' energies, with a classical Monte Carlo", "program": "The DFT code and UppASD 6.0.2", "known_error": "On oxides and fluorides with a U it was mostly too low, and came within a quarter of the measured ordering temperature for 7 of 9 in our first test but only 1 of 11 in a second, where it gave 0.1 to 2 times the measured one, and it was far too high for a ferromagnetic iodide."}, "notes": ["The couplings are from the energies of collinear orders, with the relaxed crystal held. 10 runs were made, in cells of up to 22 atoms. The k-meshes have 16 to 18 points.", "The magnons are from linear spin-wave theory without anisotropy.", "The Curie–Weiss temperature is much rougher than an ordering temperature, and can have the wrong sign where couplings compete.", "A coupling's neighbours are the number of such pairs that an atom of its first site has, on average.", "With the same couplings, quantum spins S would have mean-field and Curie–Weiss temperatures (S + 1)/S times as large as these classical ones.", "With a U the couplings and magnons may still be too strong. Classical spins order too low, which can hide that in the temperature.", "The remaining notes are on the crystal's structure and ground state.", "In our tests on five chlorides and bromides, the gap in r²SCAN with a U was up to 1.5 eV too narrow.", "r²SCAN+U+rVV10 can choose the wrong magnetic order, or give one to a crystal that really has none."], "structure": {"cell": {"a": 12.12, "b": 8.802, "c": 6.032, "beta": 96.12}, "sites": [["Co", "2a", 0, 0, 0], ["Ga", "4i", 0.1943, 0, 0.6343], ["Br", "4i", 0.3803, 0, 0.7411], ["Br", "8j", 0.0962, 0.2039, 0.7741], ["Cl", "4i", 0.1739, 0, 0.2637]], "relaxed_in": "r²SCAN+U+rVV10 (U = 2.3 eV on Co)", "starting_structure": "a calculated one from the Open Quantum Materials Database"}, "values": {"neel_temperature_K": 1.4, "mean_field_temperature_K": 2.0, "curie_weiss_temperature_K": -1.9, "model_keeps_the_order": true, "magnon_bandwidth_meV": 0.35, "fastest_magnon_speed_km_per_s": 0.26, "slowest_magnon_speed_km_per_s": 0.17, "mean_spins_with_what_they_induce_μB": {"Co": 3.0}, "chief_couplings": [{"pair": "Co–Co", "distance_Å": 6.03, "neighbours": 2, "spins": "opposed", "J_meV": -0.07}, {"pair": "Co–Co", "distance_Å": 7.49, "neighbours": 4, "spins": "opposed", "J_meV": -0.09}, {"pair": "Co–Co", "distance_Å": 8.8, "neighbours": 2, "spins": "parallel", "J_meV": 0.0}, {"pair": "Co–Co", "distance_Å": 9.2, "neighbours": 4, "spins": "parallel", "J_meV": 0.0}]}, "ground_state": {"method": "r²SCAN+U+rVV10", "program": "dft", "energy_above_hull_meV_per_atom": 7, "magnetic_order": "antiferromagnetic"}, "notes_on_the_results": {"notes": ["They are fitted to E = −Σ J e·e over pairs of unit vectors, so a positive J favours parallel spins. There are 4 couplings, out to 9.2 Å, which take in those of longer bonds. The fit misses the energies by 0.00 meV per spin, where those energies span 0.50 meV per spin.", "All of one atom's couplings add up to: Co +0.50 meV. In such a sum each counts as positive where it favours this order. In the model, parallel spins lie 0.50 meV per spin above this order, with the structure held.", "In the model this order is stable against every small turn, so no spiral, canting or other order lies lower."]}, "run_times": {"this_property": ["r²SCAN+U+rVV10 single point, 10 runs (22 atoms, spin-polarised): from 12 s (16 k-points) to 18 s (18 k-points) on 16 vCPUs (Intel Xeon), summing to 2.8 min.", "UppASD, classical Heisenberg Monte Carlo temperature scan with the model's ground state and spin waves (2 spins and 12 couplings per cell, supercells of some thousands of spins): 16 s on 16 vCPUs (AMD EPYC).", "Together these used 48 vCPU-minutes."]}}